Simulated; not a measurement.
{"material": "Al0.83Sc0.17N with Y on 16.7% of the cation sites, stress-free", "wanted": "its permittivity, stiffness and piezoelectric constants", "series": ["Wurtzites with 8 Y on cation sites, in a cell of 48 formula units, stress-free: the host changes", "Al0.83Sc0.17N with 8 X on cation sites, in a cell of 48 formula units, stress-free: the element X changes", "Al0.83Sc0.17N with n Y on cation sites, in a cell of 48 formula units, stress-free: the number n changes"], "method": "Plane-wave PAW DFT in our DFT code, at 0 K, in a neutral periodic cell of 48 formula units, Al32Sc8Y8N48, with a smooth cutoff centred at 570 eV (510 in HSE06). Structures were searched with the learned potential PET-MAD, and relaxed on the forces of r²SCAN+rVV10. The cations are in one fixed quasi-random arrangement. The cell's a and c are relaxed, and it keeps its hexagonal shape. Values in r²SCAN, PBEsol, LDA and HSE06 are each relaxed again in that functional, on its own lattice. Gaps are between the last filled and the first empty level on four k-points that include Γ, after a search for lower electronic states. Optical permittivities and Born charges are by perturbation theory, on k-points that our DFT code refines. The ions' harmonic response, the stiffness and the Berry phases are by finite differences on the k-point (¼, ¼, ¼), and in HSE06 on those four points.", "definitions": "Permittivities are relative and at fixed strain, stiffnesses are at fixed field, and piezoelectric constants are the proper ones. All are those of one domain, with no part from moving walls, hopping defects or a change of phase. Axis 3 is c, from a cation to the anion that it bonds along c, and the tensors are averaged about it. d33f = e33/C33 and e31f = e31 − e33·C13/C33 are a clamped film's, kt² = e33²/(e33² + ε₀·ε33·C33), and the sound speed is the longitudinal one at open circuit. The effective polar frequency is that at which one vibration with all the Born charges' strength would give the ions' part of the permittivity. The shifts are means along axis 3, for a field or a strain along it, and linearity is tested only there. Coordinations are Hoppe's effective ones.", "known_errors": ["Mean errors of r²SCAN+rVV10 against measurements at room temperature, with marks that were set beforehand: undoped wurtzites' stiffness, 5% on 15 values (mark 10%); undoped wurtzites' piezoelectric constants, 17% on 6 values (mark 20%); undoped wurtzites' static permittivity, 8% on 5 values (mark 15%); AlScN's stiffness, 5% on 14 values (mark 10%) and 8% on 6 changes with doping (mark 50%); AlScN's piezoelectric constants e, 10% on 11 values (mark 20%) and 22% on 2 changes with doping (mark 50%); AlScN's piezoelectric constants d, 13% on 7 values (mark 30%); d33 in wurtzite alloys other than AlScN, 57% on 4 values (mark 30%), which misses; their gain in d33, 37% on 6 changes with doping (mark 50%); AlN alloys' coupling, 36% on 7 values (mark 30%) and 65% on 2 changes with doping (mark 50%), which misses; AlN alloys' sound speed, 6% on 5 values (mark 7%) and 20% on 3 changes with doping (mark 50%); AlN alloys' static permittivity, 19% on 8 values (mark 20%); wurtzites' optical permittivity, 12% on 11 values (mark 10%) and 37% on 5 changes with doping (mark 50%), which misses.", "For AlN and its alloys alone, the sizes were off by these amounts: static permittivity −35 to +15% (9 values); constants e −13 to +24% (14 values); constants d −22 to +28% (9 values); coupling −4 to +94% (7 values); stiffness −16 to +14% (19 values); optical permittivity −6 to −3% (3 values).", "Most alloys' measured values are films' or resonators', and laboratories differ by up to about half, so that error may not all be the method's. Strained films, GaN's piezoelectric constants and hosts other than AlN, GaN and ZnO weren't checked against measurements.", "Against denser k-meshes, in three alloys, the semilocal permittivities, stiffnesses and e33 moved by 0.2% at most, and the shears' e by under 2%.", "In 8 polar cells VASP, along our DFT code's patterns of shifts, differed on average by 12.6% in the ions' part of ε33, 1.2% in e33 and 0.3% in C33.", "In 12 nitride alloys, the standard deviation between two or three quasi-random arrangements was 0 to 8% in e33, 1 to 12% in d33f and 0 to 5% in ε33."], "phases": {"wurtzite": {"static_permittivity_33": {"r²SCAN+rVV10": 12.98, "r²SCAN": 13.01, "PBEsol": 13.9, "LDA": 13.63, "HSE06": 12.87}, "static_permittivity_11": {"r²SCAN+rVV10": 10.02, "r²SCAN": 10.06, "PBEsol": 10.57, "LDA": 10.38, "HSE06": 9.8}, "optical_permittivity_33": {"r²SCAN+rVV10": 5.23, "r²SCAN": 5.2, "PBEsol": 5.74, "LDA": 5.68, "HSE06": 4.98}, "optical_permittivity_11": {"r²SCAN+rVV10": 5.09, "r²SCAN": 5.07, "PBEsol": 5.55, "LDA": 5.51, "HSE06": 4.84}, "e33_C_per_m2": {"r²SCAN+rVV10": 2.25, "r²SCAN": 2.17, "PBEsol": 2.39, "LDA": 2.49, "HSE06": 2.27}, "e31_C_per_m2": {"r²SCAN+rVV10": -0.73, "r²SCAN": -0.7, "PBEsol": -0.75, "LDA": -0.79, "HSE06": -0.72}, "e15_C_per_m2": {"r²SCAN+rVV10": -0.35, "r²SCAN": -0.33, "PBEsol": -0.35, "LDA": -0.37, "HSE06": -0.33}, "d33_pm_per_V": {"r²SCAN+rVV10": 18.0, "r²SCAN": 17.0, "PBEsol": 22.8, "LDA": 23.5, "HSE06": 18.5}, "d31_pm_per_V": {"r²SCAN+rVV10": -7.1, "r²SCAN": -6.7, "PBEsol": -8.9, "LDA": -9.1, "HSE06": -7.2}, "d15_pm_per_V": {"r²SCAN+rVV10": -3.9, "r²SCAN": -3.7, "PBEsol": -4.1, "LDA": -4.2, "HSE06": -3.6}, "d33f_pm_per_V": {"r²SCAN+rVV10": 10.03, "r²SCAN": 9.64, "PBEsol": 11.86, "LDA": 11.94, "HSE06": 10.27}, "e31f_C_per_m2": {"r²SCAN+rVV10": -1.99, "r²SCAN": -1.89, "PBEsol": -2.22, "LDA": -2.36, "HSE06": -2.02}, "thickness_coupling_kt2_percent": {"r²SCAN+rVV10": 16.4, "r²SCAN": 15.4, "PBEsol": 18.7, "LDA": 19.8, "HSE06": 17.0}, "C33_GPa": {"r²SCAN+rVV10": 224, "r²SCAN": 225, "PBEsol": 201, "LDA": 209, "HSE06": 221}, "C11_GPa": {"r²SCAN+rVV10": 276, "r²SCAN": 276, "PBEsol": 263, "LDA": 275, "HSE06": 279}, "C12_GPa": {"r²SCAN+rVV10": 145, "r²SCAN": 141, "PBEsol": 141, "LDA": 150, "HSE06": 143}, "C13_GPa": {"r²SCAN+rVV10": 126, "r²SCAN": 123, "PBEsol": 124, "LDA": 132, "HSE06": 126}, "C44_GPa": {"r²SCAN+rVV10": 89, "r²SCAN": 89, "PBEsol": 84, "LDA": 87, "HSE06": 92}, "sound_speed_along_c_km_per_s": {"r²SCAN+rVV10": 8.45, "r²SCAN": 8.44, "PBEsol": 8.13, "LDA": 8.22, "HSE06": 8.43}, "gap_eV": {"r²SCAN+rVV10": 3.46, "r²SCAN": 3.49, "PBEsol": 2.98, "LDA": 3.01, "HSE06": 4.29}, "lattice_constants_A": {"r²SCAN+rVV10": [3.307, 5.078], "r²SCAN": [3.311, 5.092], "PBEsol": [3.312, 5.06], "LDA": [3.288, 5.012], "HSE06": [3.309, 5.073]}, "what_explains_them_in_r²SCAN+rVV10": {"c_over_a": 1.535, "mean_u": 0.3943, "least_and_most_buckling_of_a_column_A": [0.28, 0.68], "volume_per_cation_site_A3": 24.05, "density_g_per_cm3": 3.75, "by_element": {"Al": {"coordination": 3.9, "bond_A": 1.915, "bader_charge_e": 2.49, "born_charge_11_33_e": [2.62, 2.71], "shift_against_N_pm_per_MV_per_cm": 0.28, "shift_against_N_pm_per_percent_of_strain": 0.99}, "Y": {"coordination": 4.0, "bond_A": 2.211, "bader_charge_e": 1.96, "born_charge_11_33_e": [3.19, 3.34], "shift_against_N_pm_per_MV_per_cm": 0.46, "shift_against_N_pm_per_percent_of_strain": 2.26}, "Sc": {"coordination": 4.0, "bond_A": 2.09, "bader_charge_e": 1.89, "born_charge_11_33_e": [3.06, 3.3], "shift_against_N_pm_per_MV_per_cm": 0.48, "shift_against_N_pm_per_percent_of_strain": 2.08}, "N": {"coordination": 3.6, "bond_A": 1.956, "bader_charge_e": -2.3, "born_charge_11_33_e": [-2.79, -2.92]}}, "largest_shear_stress_that_the_held_shape_leaves_GPa": 0.6, "effective_polar_frequency_11_33_per_cm": [571, 475], "ions'_part_of_the_permittivity_33": {"linear": 7.75, "between fields of ±1 MV/cm": 7.73}, "with_the_ions_clamped": {"e33_C_per_m2": -0.5, "C33_GPa": 360}, "ions'_part_of_e33_C_per_m2": {"linear": 2.75, "between strains of ±0.5%": 2.75}}}}, "changes": {"from": "AlN with Sc on 16.7% of the cation sites, stress-free", "the wurtzite phase's static permittivity along c": {"r²SCAN+rVV10": 2.06, "r²SCAN": 2.07, "PBEsol": 2.24, "LDA": 2.22, "HSE06": 2.01, "methods_agree_on_the_sign": "yes"}, "the wurtzite phase's e33, in C/m²": {"r²SCAN+rVV10": 0.26, "r²SCAN": 0.25, "PBEsol": 0.31, "LDA": 0.31, "HSE06": 0.26, "methods_agree_on_the_sign": "yes"}, "the wurtzite phase's d33 with its plane clamped, in pm/V": {"r²SCAN+rVV10": 3.05, "r²SCAN": 2.93, "PBEsol": 3.87, "LDA": 3.84, "HSE06": 3.16, "methods_agree_on_the_sign": "yes"}, "the wurtzite phase's thickness coupling kt², in %": {"r²SCAN+rVV10": 3.8, "r²SCAN": 3.6, "PBEsol": 4.9, "LDA": 4.9, "HSE06": 4.1, "methods_agree_on_the_sign": "yes"}, "the wurtzite phase's C33, in GPa": {"r²SCAN+rVV10": -61, "r²SCAN": -62, "PBEsol": -59, "LDA": -60, "HSE06": -62, "methods_agree_on_the_sign": "yes"}}, "r²SCAN+rVV10_structure_of_the_wurtzite_phase": {"cell_A": [[9.922, 0.0, 0.0], [0.0, 11.457, 0.0], [0.0, 0.0, 10.155]], "fractional_positions": {"Al": "0.0073 0.0001 0.0046; 0.1677 0.2431 0.0109; 0.9959 0.1584 0.2473; 0.1675 0.4080 0.2478; 0.9972 0.0017 0.5002; 0.0019 0.1523 0.7551; 0.0071 0.4900 0.0102; 0.1698 0.7599 0.9985; 0.1649 0.9274 0.2505; 0.0084 0.5101 0.5031; 0.1628 0.7589 0.5054; 0.0036 0.6802 0.7619; 0.1631 0.9226 0.7533; 0.3255 0.9987 0.0051; 0.4920 0.2483 0.0017; 0.3439 0.1633 0.2445; 0.5005 0.4036 0.2593; 0.5093 0.2454 0.4956; 0.3318 0.1547 0.7583; 0.3297 0.4927 0.0186; 0.4923 0.7584 0.0075; 0.4996 0.9245 0.2461; 0.4898 0.7546 0.4987; 0.4884 0.9230 0.7627; 0.8424 0.2442 0.0023; 0.6668 0.1693 0.2432; 0.8342 0.2426 0.4988; 0.6666 0.1611 0.7594; 0.8331 0.7614 0.0072; 0.8335 0.9316 0.2457; 0.6610 0.4925 0.5032; 0.8446 0.9216 0.7658", "Y": "0.1714 0.2406 0.4847; 0.1717 0.4159 0.7567; 0.0065 0.6700 0.2298; 0.6663 0.0126 0.5069; 0.8450 0.4046 0.7303; 0.6632 0.4905 0.9940; 0.8368 0.7524 0.4941; 0.6605 0.6784 0.7458", "Sc": "0.3355 0.9915 0.4950; 0.4907 0.4006 0.7354; 0.3317 0.6775 0.2394; 0.3351 0.5101 0.4777; 0.3274 0.6763 0.7478; 0.6644 0.0023 0.9863; 0.8357 0.4023 0.2594; 0.6559 0.6701 0.2443", "N": "0.0035 0.0023 0.1900; 0.1691 0.2403 0.2058; 0.9806 0.1566 0.4329; 0.1554 0.4255 0.4378; 0.0009 0.9979 0.6930; 0.1662 0.2266 0.7052; 0.0040 0.1615 0.9463; 0.1701 0.4103 0.9756; 0.0085 0.4808 0.1933; 0.1772 0.7786 0.1795; 0.0224 0.6635 0.4455; 0.1509 0.9177 0.4393; 0.0083 0.5299 0.6893; 0.1544 0.7660 0.6970; 0.0021 0.6665 0.9611; 0.1656 0.9206 0.9417; 0.3321 0.0039 0.1951; 0.5014 0.2478 0.1882; 0.3655 0.1595 0.4280; 0.5082 0.4044 0.4495; 0.3289 0.9988 0.7038; 0.5010 0.2200 0.6848; 0.3317 0.1615 0.9502; 0.4688 0.4037 0.9420; 0.3369 0.4865 0.2109; 0.4964 0.7693 0.1893; 0.3252 0.6899 0.4481; 0.5022 0.9043 0.4297; 0.3416 0.5099 0.6791; 0.4844 0.7772 0.6837; 0.3317 0.6619 0.9650; 0.4784 0.9137 0.9477; 0.6630 0.0076 0.1997; 0.8361 0.2316 0.1864; 0.6726 0.1926 0.4268; 0.8402 0.4169 0.4738; 0.6662 0.9940 0.7393; 0.8331 0.2126 0.6837; 0.6661 0.1871 0.9432; 0.8595 0.4032 0.9530; 0.6574 0.4879 0.2110; 0.8219 0.7719 0.1977; 0.6399 0.6538 0.4600; 0.8459 0.9315 0.4303; 0.6579 0.4913 0.6964; 0.8521 0.7668 0.7130; 0.6635 0.6872 0.9692; 0.8517 0.9183 0.9517"}}, "run_times": ["one phase's search with PET-MAD, and its r²SCAN+rVV10 relaxations in our DFT code (96 atoms): 176 s on 4 vCPUs (AMD EPYC).", "one phase's search with PET-MAD, and its r²SCAN+rVV10 relaxations in our DFT code (96 atoms): 222 s on 8 vCPUs (AMD EPYC).", "r²SCAN+rVV10 relaxations and responses to fields and strains, for 1 phase, in our DFT code (96 atoms): 960 s on 8 vCPUs (AMD EPYC).", "the phases relaxed again in r²SCAN, in our DFT code, with steps from PET-MAD (96 atoms): 44 s on 4 vCPUs (AMD EPYC).", "r²SCAN relaxations and responses to fields and strains, for 1 phase, in our DFT code (96 atoms): 310 s on 16 vCPUs (AMD EPYC).", "the phases relaxed again in PBEsol, in our DFT code, with steps from PET-MAD (96 atoms): 47 s on 4 vCPUs (AMD EPYC).", "PBEsol relaxations and responses to fields and strains, for 1 phase, in our DFT code (96 atoms): 236 s on 16 vCPUs (AMD EPYC).", "the phases relaxed again in LDA, in our DFT code, with steps from PET-MAD (96 atoms): 42 s on 4 vCPUs (AMD EPYC).", "LDA relaxations and responses to fields and strains, for 1 phase, in our DFT code (96 atoms): 349 s on 8 vCPUs (AMD EPYC).", "HSE06 relaxations and responses to fields and strains, for 1 phase, in our DFT code (96 atoms): 132 s on one H200."]}